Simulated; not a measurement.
{"formula": "Be2Si2As3P", "space_group": "C2", "property": "point defect", "of": {"defect": "As on P's site"}, "method": {"name": "HSE06 supercell at one k-point, with the atoms held where r²SCAN left them after a search in PBEsol, and corrected for its size", "program": "VASP 6.6.1, with our DFT code for the band gap and the permittivities, and pydefect 0.10.1 for the correction", "known_error": "This sort of defect wasn't checked systematically, but donors' levels deeper than 0.1 eV were 0.3 eV from measured ones on average, and anion vacancies' 0.5 eV."}, "notes": ["Charges from +2 to −2 were calculated, in a supercell of 48 atoms whose images lie 9.9 Å apart. There, at one mean-value k-point, away from Γ, VASP relaxed 15 defect structures with PBEsol, and then, with r²SCAN, the best at each charge that the defect held. A relaxation stops, often at its first step in the second functional, once it is predicted to gain under 4 meV more in the first or 8 meV in the second, and that gain is counted. One that runs out of steps may have up to 50 meV left. The size correction (after Kumagai and Oba) uses a static permittivity of 10.3 to 10.7 by axis.", "VASP then ran HSE06 on one of the defect's structures and on the perfect cell, with the atoms held. Those are the states that were stable in r²SCAN or might become so, and the hybrid hasn't tested any other charge. The valence-band top is the perfect cell's highest level, moved by r²SCAN's step from its k-point to the true top, and the gap of 1.6 eV is HSE06's by our DFT code.", "An electron that might trap itself beside it wasn't sought. Only the nearest neighbours are listed, so longer bonds may be left out.", "The remaining notes are on the crystal's structure and ground state.", "The gap in r²SCAN is typically 20 to 30% too narrow, by our tests."], "structure": {"cell": {"a": 11.766, "b": 5.283, "c": 5.275, "beta": 116.52}, "sites": [["Be", "4c", 0.1219, 0, 0.8638], ["Si", "4c", 0.1232, 0.5138, 0.379], ["As", "2a", 0, 0.2419, 0], ["As", "4c", 0.25, 0.2577, 0.7682], ["P", "2b", 0, 0.7697, 0.5]], "relaxed_in": "r²SCAN", "starting_structure": "a calculated one from the Open Quantum Materials Database"}, "values": {"host_band_gap_eV": 1.6, "stable_charges": [0], "transition_levels": []}, "ground_state": {"method": "r²SCAN", "program": "our DFT code", "energy_above_hull_meV_per_atom": 4, "magnetic_order": "none"}, "notes_on_the_results": {"notes": ["The defect is neutral at every Fermi level, with no level found in the gap. No positive state was found to be stable in the gap. No negative state was found to be stable in the gap.", "Counting from the valence-band top, the study from r²SCAN's energies, in the same gap, has no level in the gap.", "At a charge of 0, it has 2 Be at 2.24 Å and 2 Si at 2.35 Å, where P had 2 Be at 2.18 Å and 2 Si at 2.27 Å."]}, "run_times": {"this_property": ["Our DFT code, r²SCAN single point (8 atoms, 60 k-points): 9 s on 4 vCPUs (AMD EPYC).", "Our DFT code, HSE06 single point with band energies, 2 runs (8 atoms, 5×5×5 k-mesh, bands at 1 k-point): 63 to 67 s each on 16 vCPUs (AMD EPYC).", "Our DFT code, r²SCAN single point with band energies (8 atoms, 128 k-points, bands at 4 k-points): 13 s on 4 vCPUs (AMD EPYC).", "Our DFT code, r²SCAN DFPT Γ-point phonons, permittivity and Born charges with their ground state (8 atoms, 147 k-points, 9×9×9 k-mesh for the density and further k-points of its own for the field's response): 96 s on 16 vCPUs (AMD EPYC).", "pydefect, finite-size charge corrections, 12 runs: 2 to 4 s each on 4 vCPUs, summing to 26 s.", "Its runs, timed or not, include those on the perfect crystal, and the semilocal search for the defect's structures."]}}